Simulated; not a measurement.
{"formula": "InSe", "space_group": "I4/mmm", "property": "surface energy and work function", "of": {"face": "(1 1 0)", "termination": "InSe, with InSe at 2.95 Å beneath it as cut"}, "method": {"name": "r²SCAN on a slab", "program": "dft", "known_error": "In our r²SCAN tests, work functions were 0.2 eV too low on average and up to 0.7 (37 faces of 16 crystals), and five elements' mean surface energies within 21% of measurement; compounds' are untested."}, "notes": ["The surface stress is rough: in our test on one face of a metal, it went from 0.8 to 1.9 N/m with the mesh and the thickness.", "The cut breaks 11.8 In–Se (2.96 Å) bonds per nm², for the two new faces together.", "The slab is bare and stoichiometric. A learned potential (PET-OMat) chose its cut and starting positions, from which r²SCAN relaxed it, with its middle held. A reconstruction may have been missed, and no other thickness was tried."], "caution": "Some of these results are doubtful; see the notes after them.", "structure": {"cell": {"a": 4.173, "c": 11.504}, "sites": [["In", "4e", 0, 0, 0.1228], ["Se", "4e", 0, 0, 0.3528]], "relaxed_in": "r²SCAN", "starting_structure": "a calculated one from the Materials Cloud three-dimensional crystals database, as copied in the data set Massive Atomic Diversity", "slab": {"atoms": 20, "thickness_A": 14.8, "surface_cell": {"a": 5.9, "b": 6.46, "gamma": 117.2}}}, "values": {"surface_energy_J_per_m2": 0.24, "work_function_eV": null, "tensile_surface_stress_averaged_over_directions_N_per_m": 0.4, "outer_atoms_move_out_from_slab_middle_A": {"In": -0.2, "Se": 0.03}}, "ground_state": {"method": "r²SCAN", "program": "dft", "energy_above_hull_meV_per_atom": 76, "magnetic_order": "none"}, "notes_on_the_results": {"notes": ["The crystal has next to no gap, but the slab has one of 0.37 eV, and its Fermi level is taken at the middle of that. So its levels are unreliable, and aren't given as values.", "The atoms of so soft a crystal can stay where the learned potential left them, with forces under the limit, so the outer atoms' moves are unsure.", "The remaining notes are on the crystal's structure and ground state.", "The crystal lies 76 meV per atom above another structure of this formula, one from the Materials Project in space group P6_3/mmc.", "The ground state's bands, in r²SCAN, touch or overlap only slightly, and that functional can close a real gap."]}, "run_times": {"this_property": ["The learned potential PET-OMat, first guess at the structure, which DFT may not use (4 atoms): 14 s on 4 vCPUs (AMD EPYC).", "The learned potential PET-OMat, screening and relaxations of candidate slabs, 3 runs (at most 112 atoms): from 44 s (1 face) to 3.4 min (13 faces) on 16 vCPUs (AMD EPYC), summing to 5.1 min.", "r²SCAN relaxation in a fixed cell, 3 runs (cell with vacuum): from 10 s (12 atoms, 81 k-points, 5 steps) to 33 s (16 atoms, 81 k-points, 7 steps) on 16 vCPUs (AMD EPYC), summing to 67 s.", "r²SCAN single point, 2 runs (cell with vacuum): 24 s (20 atoms, 100 k-points) and 31 s (16 atoms, 169 k-points) on 16 vCPUs (AMD EPYC).", "r²SCAN single point, 4 runs: from 32 s (12 atoms, 169 k-points, cell with vacuum) to 53 s (4 atoms, 2,873 k-points) on 4 vCPUs (AMD EPYC), summing to 2.8 min.", "r²SCAN single point with band energies, 2 runs (cell with vacuum): 32 s (16 atoms, 169 k-points, bands at 32 k-points) and 33 s (20 atoms, 100 k-points, bands at 26 k-points) on 16 vCPUs (AMD EPYC).", "Together these used 2.4 vCPU-hours.", "These runs were for 3 cuts of its faces together."]}}